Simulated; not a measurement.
{"formula": "CaIrIn2Ga2", "space_group": "Pmma", "property": "surface energy and work function", "of": {"face": "(0 0 1)", "termination": "Ca, with 2 In at 0.60 Å beneath it as cut"}, "method": {"name": "r²SCAN on a slab", "program": "dft", "known_error": "In our r²SCAN tests, work functions were 0.2 eV too low on average and up to 0.7 (37 faces of 16 crystals), and five elements' mean surface energies within 21% of measurement; compounds' are untested."}, "notes": ["The surface stress is rough: in our test on one face of a metal, it went from 0.8 to 1.9 N/m with the mesh and the thickness.", "The cut breaks 23.2 Ca–In (3.43 Å), 5.8 Ca–Ir (3.21 Å) and 5.8 In–In (2.97 Å) bonds per nm², for the two new faces together.", "The slab is bare and stoichiometric. A learned potential (PET-OMat) chose its cut and starting positions, from which r²SCAN relaxed it. A reconstruction may have been missed, and no other thickness was tried.", "The values leave out spin–orbit coupling."], "structure": {"cell": {"a": 8.328, "b": 4.146, "c": 7.167}, "sites": [["Ca", "2e", 0.25, 0, 0.3876], ["Ir", "2e", 0.25, 0, 0.8351], ["In", "4j", 0.0568, 0.5, 0.6963], ["Ga", "2a", 0, 0, 0], ["Ga", "2f", 0.25, 0.5, 0.0653]], "relaxed_in": "r²SCAN", "starting_structure": "a calculated one from the Open Quantum Materials Database", "slab": {"atoms": 24, "thickness_A": 14.3, "surface_cell": {"a": 4.15, "b": 8.33, "gamma": 90.0}}}, "values": {"surface_energy_J_per_m2": 0.92, "work_function_eV": 3.47, "tensile_surface_stress_averaged_over_directions_N_per_m": 0.9, "outer_atoms_move_out_from_slab_middle_A": {"Ca": -0.2}}, "ground_state": {"method": "r²SCAN", "program": "dft", "energy_above_hull_meV_per_atom": 3, "magnetic_order": "none"}, "run_times": {"this_property": ["The learned potential PET-OMat, first guess at the structure, which DFT may not use (12 atoms): 8 s on 4 vCPUs (Intel Xeon).", "The learned potential PET-OMat, screening and relaxations of candidate slabs, 3 runs (at most 112 atoms): from 71 s (1 face) to 5.6 min (13 faces) on 16 vCPUs (AMD EPYC), summing to 8.4 min.", "r²SCAN relaxation in a fixed cell, 6 runs (cell with vacuum): from 36 s (24 atoms, 45 k-points, 5 steps) to 4.5 min (48 atoms, 30 k-points, 10 steps) on 16 vCPUs, summing to 12 min.", "r²SCAN single point, 12 runs: from 20 s (12 atoms, 840 k-points) to 1.9 min (48 atoms, 56 k-points, cell with vacuum) on 16 vCPUs, summing to 13 min.", "Together these used 8.8 vCPU-hours.", "These runs were for 6 cuts of its faces together."]}}